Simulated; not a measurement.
{"formula": "Sm2Cr2Fe15", "space_group": "R-3m", "property": "magnetic ground state among collinear orders", "method": {"name": "r²SCAN", "program": "our DFT code", "known_error": "On metals of V to Ni other than oxides and halides in our tests, it told rightly whether a magnet has a net moment or is an antiferromagnet in 82 of 96, made strong magnets' net moments 14% too large on average, and gave moments to 13 of 22 that have no magnetic order. Its competing phases and elements may have used any of our builds. Put on one zero, their energies agreed within 0.13 meV per atom in nine of ten, but about one magnetic run in fifty ended in another state."}, "notes": ["The moments are spins alone, and a site's is that within a sphere whose radius is about 0.4 of its atom's shortest bond.", "A label such as Fe1 counts that element's sites, in the structure's order.", "Moments that are too large can reverse the polarisation's sign, as they do in iron.", "Sm is calculated as trivalent, with its 4f electrons held in the core, so their moment and levels are left out. Its PAW file is pslibrary's, regenerated with an added f projector that was set by agreement with VASP.", "r²SCAN puts the magnetic metals Cr, Fe and Co too low in energy beside many of their compounds, so one that has been made can seem unstable, most of all where that element is among its competing phases.", "In our tests r²SCAN made most magnetic metals' net moments too large, a few by over half. A weak moment can be several times too large, and even a large one may not be real."], "caution": "Some of these results are doubtful; see the notes after them.", "values": {"magnetic_order_without_4f_moments": "ferrimagnetic", "kind_of_order_is_decided_in_this_method": true, "net_moment_without_4f_moments_μB_per_formula_unit": 36.17, "magnetisation_without_4f_moments_T": 1.59, "site_moments_without_4f_moments_μB": {"Sm": -0.34, "Cr": -0.48, "Fe1": 2.61, "Fe2": 2.83, "Fe3": 2.77}, "spin_polarisation_at_fermi_level_percent_without_4f_moments": -35, "list_of_orders": [{"order": "parallel spins on Fe1, Fe2 and Fe3 with Cr opposed", "energy_meV_per_magnetic_atom": 0}, {"order": "spins opposed in all of the Cr–Cr pairs at 1.95 Å, half of the Fe1–Fe2 pairs at 2.45 Å, none of the Fe1–Fe3 pairs at 2.48 Å and all of the Cr–Fe1 pairs at 2.71 Å (1.9 μB on Cr)", "energy_meV_per_magnetic_atom": 168}, {"order": "spins opposed in all of the Cr–Cr pairs at 1.95 Å, half of the Fe1–Fe2 pairs at 2.45 Å, none of the Fe1–Fe3 pairs at 2.48 Å and none of the Cr–Fe1 pairs at 2.71 Å (1.5 μB on Cr)", "energy_meV_per_magnetic_atom": 189}]}, "structure": {"cell": {"a": 8.602, "c": 12.393}, "sites": [["Sm", "6c", 0, 0, 0.3393], ["Cr", "6c", 0, 0, 0.0789], ["Fe", "9d", 0.5, 0, 0.5], ["Fe", "18f", 0.3008, 0, 0], ["Fe", "18h", 0.1659, 0.8341, 0.1738]], "relaxed_in": "r²SCAN", "starting_structure": "a calculated one from the Materials Project"}, "ground_state": {"method": "r²SCAN", "program": "our DFT code", "energy_above_hull_meV_per_atom": 106}, "notes_on_the_results": {"notes": ["By their coarse meshes of k-points, the list's energies can be several meV off.", "The polarisation is averaged over about 0.1 eV, and is negative since it favours the minority spin.", "The search of magnetic orders also led to another form, with space group R-3m and 14.20 Å³ per atom, which is 7 meV per atom lower, and which the energy above the hull doesn't count. That form is ferrimagnetic, with moments of up to 3.10 μB within atomic spheres.", "This is the lowest state, but for one that is told of below, found from 22 collinear starts. The list's distances and energies, per Fe, are from rougher runs with fewer k-points, on the structure relaxed from parallel spins. With the two compared states relaxed and with the full k-points, the best other state whose large spins aren't parallel lies 121 meV per Fe higher. The list leaves out further states, from +218 up.", "The best other state has relaxed into a structure that differs from the ground state's by a strain of up to 0.7% and shifts of up to 0.19 Å. A start with parallel spins that is relaxed from there falls into another state of its spins, and ends in another form, 7 meV per atom below the one whose results are given here. So the difference between the orders holds a change of structure, and isn't only a coupling of the spins."]}}